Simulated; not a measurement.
{"formula": "SrCu2GaAl", "space_group": "Imm2", "property": "optical response and colour of a metal", "method": {"name": "r²SCAN", "program": "dft", "known_error": "In our tests on 21 metals, its reflectance near 633 nm missed the measured one by 4 percentage points in the median, but by 19 to 28 in copper, TiN and AuAl₂, and in an earlier test by 38 in VN."}, "notes": ["The spectrum is that of independent particles, without local fields or spin–orbit coupling. The free electrons' damping isn't calculated, but taken as 0.1 eV. The transitions between bands are smeared by 0.1 eV, and their lifetimes, which would smooth peaks and dips, are left out.", "A reflectance is a flat surface's at normal incidence, and the colour is that of its mirror reflection in daylight. They and ε are means over polarisations. The film is free-standing and has that mean ε, and the sunlight is AM1.5G. The sphere is far smaller than the wavelength, and a value for a range is a mean over photon energy.", "r²SCAN puts the filled d bands of Cu too high, so any transitions from them begin too low, in a true metal by some tenths of an eV.", "The lowest plasmon is taken as the first energy at which ε₁ rises through zero with an ε₂ under 2, or under 5 if that zero is sharp. The strongest peak of energy loss can lie far higher. Over 8 eV ε₁ often grazes zero, so the plasmon can be many eV wide, and another zero could have counted. Its energy hasn't been tested against measurement."], "values": {"unscreened_plasma_energy_of_free_electrons_eV": 5.23, "least_unscreened_plasma_energy_over_polarisations_eV": 4.93, "polarisation_of_plasmon_and_onset": "along a", "lowest_plasmon_eV": 12.65, "interband_onset_eV": null, "reflectance_percent": {"450 nm": 60, "550 nm": 66, "633 nm": 67, "650 nm": 66}, "permittivity_at_633_nm": {"ε1": -8.5, "ε2": 23}, "interband_ε2": {"0.5 eV": 23, "0.75 eV": 39, "1 eV": 29, "1.25 eV": 25, "1.5 eV": 29, "2 eV": 22, "3 eV": 7.7, "5 eV": 5.2}, "plasmonic_quality_−ε1/ε2_at_633_nm": 0.37, "colour_CIELAB": {"L*": 85, "a*": 0, "b*": 6, "C*": 6}, "sunlight_absorbed_by_an_opaque_piece_percent": 35, "daylight_through_a_10_nm_film_percent": 25, "width_of_hyperbolic_range_eV": 0.0, "absorption_of_a_small_sphere_in_water_um2_per_um3": {"400 to 700 nm": 22, "700 to 1350 nm": 4.9}, "mean_interband_ε2_from_800_to_2500_nm": 30}, "structure": {"cell": {"a": 4.284, "b": 4.322, "c": 10.309}, "sites": [["Sr", "2a", 0, 0, 0], ["Cu", "2a", 0, 0, 0.3751], ["Cu", "2b", 0, 0.5, 0.2465], ["Ga", "2a", 0, 0, 0.6201], ["Al", "2b", 0, 0.5, 0.7554]], "relaxed_in": "r²SCAN", "starting_structure": "a calculated one from the Alexandria database"}, "ground_state": {"method": "r²SCAN", "program": "dft", "energy_above_hull_meV_per_atom": 123, "magnetic_order": "none"}, "notes_on_the_results": {"notes": ["The free electrons' plasma energy is 5.23 eV (5.6 along a, 4.9 along b and 5.2 along c). The plasmon is given for light polarised along a, where the crystal conducts best. With the transitions between bands, the lowest plasmon lies at 12.65 eV, where that polarisation's ε₁ rises through zero and ε₂, with the free electrons' part, is 0.54.", "Up to 8 eV, the mean ε₂ of the transitions between bands has a local peak of 40 at 0.7 eV. For light polarised along a, the ε₂ of the transitions between bands is already over 1 at 0.3 eV, the lowest energy that is looked at, so no onset is given. A clear window, in which it stays under 1 just above the plasmon, is looked for only where the plasmon lies under 5 eV.", "At 633 nm, by axis, ε is −12 + 16i along a, 0.65 + 36i along b and −14 + 17i along c. Depending on the polarisation, it reflects 68% along a, 62% along b and 71% along c, a contrast of 9 points.", "The absorption of a small sphere of it in water has no strong, clear peak between 0.5 and 5 eV, but rises to 101 μm² per μm³ by 5 eV. The sphere's plasmon needs ε₁ near −3.5 and a small ε₂.", "From 1.21 eV to 1.96 eV, ε₁ is negative for one polarisation and positive for another, and that is the widest of several such stretches. But to count as hyperbolic it has to be larger in size than ε₂ in both, and no such range is 0.05 eV wide. Within that stretch it comes nearest at 1.45 eV, where ε is −7.5 + 34i along a, 9.1 + 22i along b and −13 + 31i along c."]}, "run_times": {"this_property": ["r²SCAN single point with independent-particle optics (5 atoms, 600 k-points, 67 bands, k·p interpolation between the k-points): 2.4 min on 4 vCPUs (Intel Xeon)."]}}